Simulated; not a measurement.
{"formula": "Mg4In3Sn", "space_group": "Pmma", "property": "plasma frequency and Fermi velocity", "method": {"name": "r²SCAN", "program": "The DFT code and BoltzTraP2 26.3.1", "known_error": "In our tests on 28 metals, its plasma frequencies missed the measured ones by 13% in the median and were mostly too high, most of all in the magnets Fe and FeSn, at 1.7 and 2.6 times the measured."}, "notes": ["BoltzTraP2 interpolated the bands from 12675 irreducible k-points. The sums over the Fermi surface are at 300 K, without spin–orbit coupling. The plasma frequency is Drude's, unscreened. All electrons are taken to have one mean free path λ, which isn't calculated. Correlations that make electrons heavier are left out."], "structure": {"cell": {"a": 10.477, "b": 6.547, "c": 5.358}, "sites": [["Mg", "4g", 0, 0.249, 0], ["Mg", "4k", 0.25, 0.2496, 0.3645], ["In", "2c", 0, 0, 0.5], ["In", "2e", 0.25, 0, 0.8691], ["In", "2f", 0.25, 0.5, 0.8719], ["Sn", "2d", 0, 0.5, 0.5]], "relaxed_in": "r²SCAN", "starting_structure": "a calculated one from the Alexandria database"}, "values": {"plasma_frequency_eV": 7.11, "rms_fermi_velocity_1e5_m_per_s": 10.6, "resistivity_times_mean_free_path_1e-16_ohm_m2": 11.0, "lowest_plasma_frequency_eV": 6.45, "highest_plasma_frequency_eV": 7.49, "resistivity_times_mean_free_path_along_best_axis_1e-16_ohm_m2": 10.3, "resistivity_times_mean_free_path_along_worst_axis_1e-16_ohm_m2": 12.4}, "ground_state": {"method": "r²SCAN", "program": "dft", "energy_above_hull_meV_per_atom": 61, "magnetic_order": "none"}, "notes_on_the_results": {"notes": ["The plasma frequency is 7.49 eV along b, 7.36 along a and 6.45 along c, with a root mean square of 7.11. On their own k-mesh, these sums have 0.39 states per eV and atom at the Fermi level.", "The resistivity times λ is 10.3 × 10⁻¹⁶ Ω m² along b, 10.5 along a and 12.4 along c, with a harmonic mean of 11.0."]}, "run_times": {"this_property": ["r²SCAN single point with band energies, 22 runs (16 atoms, 120 k-points): from 13 s (bands at 48 k-points) to 1.8 min (bands at 1,755 k-points) on 16 vCPUs (AMD EPYC), summing to 24 min.", "BoltzTraP2, band interpolation and Boltzmann transport, 5 runs (16 atoms, 10 bands): from 10 s (48 irreducible k-points) to 31 s (1,755 irreducible k-points) on 4 vCPUs (Intel Xeon), summing to 91 s.", "BoltzTraP2, band interpolation and Boltzmann transport, 2 runs (16 atoms, 10 bands): 76 s (4,698 irreducible k-points) and 11 min (12,675 irreducible k-points) on 32 vCPUs.", "Together these used 13 vCPU-hours."]}}